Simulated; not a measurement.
{"formula": "V3CrIn2C2", "space_group": "P3m1", "property": "magnetic ground state among collinear orders", "method": {"name": "r²SCAN", "program": "dft", "known_error": "On metals of V to Ni other than oxides and halides in our tests, it told rightly whether a magnet has a net moment or is an antiferromagnet in 82 of 96, made strong magnets' net moments 14% too large on average, and gave moments to 13 of 22 that have no magnetic order. Its competing phases and elements may have used any of our builds. Put on one zero, their energies agreed within 0.13 meV per atom in nine of ten, but about one magnetic run in fifty ended in another state."}, "notes": ["The moments are spins alone, and a site's is that within a sphere whose radius is about 0.4 of its atom's shortest bond.", "A label such as V1 counts that element's sites, in the structure's order.", "r²SCAN puts the magnetic metals Cr, Fe and Co too low in energy beside many of their compounds, so one that has been made can seem unstable, most of all where that element is among its competing phases.", "Plain r²SCAN's moments in the antiferromagnetic metals that we tested were about right where the measured ones are large, but 1 to 2 μB too high where those are about 2 μB or less. Plain r²SCAN also gives moments, small or large, to many metals that have no magnetic order."], "caution": "Some of these results are doubtful; see the notes after them.", "values": {"magnetic_order": "antiferromagnetic", "kind_of_order_is_decided_in_this_method": false, "net_moment_μB_per_formula_unit": 0.0, "site_moments_μB": {"V1": [0.82, -0.82], "V2": [0.34, -0.34], "V3": [0.44, -0.44], "Cr": [1.89, -1.89], "In1": [0.03, -0.03], "C2": [0.03, -0.03]}, "list_of_orders": [{"order": "spins opposed in all of the Cr–V1 pairs at 2.67 Å, none of the Cr–Cr pairs at 3.04 Å, none at 5.27 Å and all of the Cr–V1 pairs at 11.52 Å", "energy_meV_per_magnetic_atom": 0}, {"order": "the ground state's order (spins opposed in all of the Cr–V1 pairs at 2.67 Å, none of the Cr–Cr pairs at 3.04 Å, none at 5.27 Å and none of the Cr–V1 pairs at 11.52 Å)", "energy_meV_per_magnetic_atom": 0.2}, {"order": "spins opposed in 2/3 of the Cr–Cr pairs at 3.04 Å and 1/3 at 5.27 Å (no moment on V)", "energy_meV_per_magnetic_atom": 64}]}, "structure": {"cell": {"a": 3.038, "c": 13.421}, "sites": [["V", "1a", 0, 0, 0], ["V", "1a", 0, 0, 0.3467], ["V", "1b", "1/3", "2/3", 0.5007], ["Cr", "1b", "1/3", "2/3", 0.8499], ["In", "1a", 0, 0, 0.6748], ["In", "1b", "1/3", "2/3", 0.1736], ["C", "1c", "2/3", "1/3", 0.424], ["C", "1c", "2/3", "1/3", 0.9203]], "relaxed_in": "r²SCAN", "starting_structure": "a calculated one from the Open Quantum Materials Database"}, "ground_state": {"method": "r²SCAN", "program": "dft", "energy_above_hull_meV_per_atom": 65}, "notes_on_the_results": {"notes": ["By their coarse meshes of k-points, the list's energies can be several meV off.", "The magnetic order is undecided, since the lowest states are too close to rank with confidence. One of them has a net moment of 1.8 μB per formula unit, and the values are for another. Spins are opposed in all of the Cr–V1 pairs at 2.67 Å and in none of the Cr–Cr pairs at 3.04 Å. The spins form (001) layers 2.0 to 11.4 Å apart, two up and two down.", "This is the lowest state found from 16 collinear starts. The list's distances and energies, per magnetic atom, are from rougher runs with fewer k-points, on the structure relaxed from parallel spins. With the two compared states relaxed and with the full k-points, this state lies 0.8 meV per magnetic atom below the state that parallel spins led to. The order that is lowest in the list ends 0.8 meV per magnetic atom above this one. Some spins of a parallel start turned over by themselves, so there is no relaxed parallel state to compare with. The list leaves out further states, from +70 up. The atoms that count as magnetic here are 1/3 of the V and all of the Cr."]}}